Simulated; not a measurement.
{"formula": "LiFeGe2O6", "space_group": "C2/c", "property": "dielectric response", "method": {"name": "r²SCAN+U (U = 2.5 eV on Fe) finite displacements for the vibrations and the Born charges, by forces and Berry phases, and HSE06 perturbation theory for the electronic permittivity, at 0 K, in its magnetic order", "program": "dft", "known_error": "In our tests of this method on magnetic insulators in which HSE06 gave a value, most of them with a U, the electronic permittivity was typically 5% from the measured one (12 crystals, whose mean errors reached 10%), and the static one typically 7% (15, many measured at room temperature, whose mean errors reached 21%)."}, "notes": ["Perturbation theory here doesn't take r²SCAN with spin, so the electronic permittivity is HSE06's, on the same structure.", "The indices and the reflectance, at normal incidence, hold well below the gap and above the vibrations, and the polarisability is by Clausius and Mossotti's relation. A single permittivity is a mean over directions, and the single index and the reflectance follow from the mean electronic permittivity. The principal indices are listed lowest first, and the birefringence is their spread.", "Tensors have x along a and y in the plane of a and b, and a Born tensor is that of the atom at its site's listed position, with a row for each direction of the field. An element's sites are numbered in the structure's order.", "The listed frequencies are harmonic, at Γ and transverse, with each degenerate set given once. Stability away from Γ wasn't calculated.", "The remaining notes are on the crystal's structure and ground state.", "In our tests on oxides, the gap in r²SCAN with a U missed measured ones by 0.5 eV on average, and was about as often too wide as too narrow.", "r²SCAN+U can choose the wrong magnetic order, or give one to a crystal that really has none."], "caution": "The crystal's structure or ground state is in some doubt; see the notes after the results.", "values": {"static_permittivity": 10.5, "electronic_permittivity": 3.63, "ionic_permittivity": 6.91, "refractive_index": 1.91, "principal_refractive_indices": [1.88, 1.916, 1.923], "birefringence": 0.044, "reflectance_below_the_gap": 0.097, "electronic_polarisability_Å3_per_formula_unit": 12.2, "static_permittivity_tensor": [[11.0, 0, 0.28], [0, 10.9, 0], [0.28, 0, 9.75]], "electronic_permittivity_tensor": [[3.66, 0, 0.07], [0, 3.67, 0], [0.07, 0, 3.58]], "born_charges_e": [{"site": "Li", "mean": 1.16, "tensor": [[1.09, 0, -0.11], [0, 1.14, 0], [-0.02, 0, 1.26]]}, {"site": "Fe", "mean": 3.68, "tensor": [[3.69, 0, -0.08], [0, 3.86, 0], [0.04, 0, 3.5]]}, {"site": "Ge", "mean": 3.51, "tensor": [[3.54, -0.72, 0.3], [-0.19, 3.46, -0.48], [0.2, 0.3, 3.51]]}, {"site": "O1", "mean": -2.12, "tensor": [[-2.47, 0.44, -0.46], [0.31, -1.73, -0.26], [-0.36, -0.25, -2.15]]}, {"site": "O2", "mean": -1.96, "tensor": [[-1.96, 0.98, 0.01], [0.85, -2.45, 0.1], [-0.04, 0.09, -1.48]]}, {"site": "O3", "mean": -1.85, "tensor": [[-1.5, -0.07, 0.23], [0, -1.78, 0.63], [0.2, 0.72, -2.27]]}], "infrared_active_frequencies_cm-1": [142, 170, 184, 223, 233, 240, 247, 256, 259, 302, 322, 329, 348, 351, 363, 381, 424, 437, 503, 541, 583, 689, 695, 764, 811, 817, 843], "permittivity_that_each_adds": [0.09, 0.29, 0.24, 0.05, 0.04, 0.5, 0.52, 0.0, 1.0, 0.3, 0.21, 0.12, 0.23, 0.76, 0.67, 0.6, 0.05, 0.1, 0.07, 0.18, 0.03, 0.42, 0.02, 0.19, 0.23, 0.03, 0.0], "other_optical_frequencies_cm-1": [86, 109, 158, 160, 174, 198, 211, 220, 229, 264, 273, 283, 284, 303, 343, 362, 372, 384, 399, 457, 466, 487, 560, 591, 707, 748, 764, 782, 846, 846], "highest_polar_longitudinal_frequency_cm-1": 909}, "structure": {"cell": {"a": 9.68, "b": 8.848, "c": 5.223, "beta": 102.96}, "sites": [["Li", "4e", 0, 0.2361, 0.25], ["Fe", "4e", 0, 0.6019, 0.25], ["Ge", "8f", 0.2009, 0.0921, 0.7812], ["O", "8f", 0.1124, 0.4183, 0.1263], ["O", "8f", 0.1226, 0.2534, 0.63], ["O", "8f", 0.1402, 0.0639, 0.0735]], "relaxed_in": "r²SCAN+U (U = 2.5 eV on Fe)", "starting_structure": "a calculated one from the Materials Project"}, "ground_state": {"method": "r²SCAN+U", "program": "dft", "energy_above_hull_meV_per_atom": 13, "magnetic_order": "antiferromagnetic"}, "notes_on_the_results": {"notes": ["Of the 6.91 that the ions add to the mean permittivity, 1.00 comes from the vibration at 259 cm⁻¹ (kinetic energy 76% O and 18% Ge), 0.76 from that at 351 cm⁻¹ (75% O and 15% Fe) and 0.67 from that at 363 cm⁻¹ (51% Li and 46% O). The lowest vibration that adds 0.1 or more is at 170 cm⁻¹ (45% Ge, 29% O and 26% Fe), and adds 0.29. The polar vibrations' mean frequency, weighted by what each adds and taken over inverse squares, is 296 cm⁻¹. That leaves out those under 170 cm⁻¹, which together add only 0.09.", "The lowest optical vibration's kinetic energy is 73% Ge and 26% O, and the highest one's 97% O.", "The structure's symmetry forbids piezoelectricity.", "For comparison, the crystal was relaxed again and calculated wholly in PBEsol, with a U of 3.5 eV on Fe. Its volume there is the same. Its gap on the k-mesh is then 2.24 eV. That gives a mean electronic permittivity of 4.36 and a static one of 11.9, with the lowest vibration at 82 cm⁻¹. That relaxation, and any run in PBEsol with phonons or Berry phases, count in this record's times, but not in its values.", "The remaining notes are on the crystal's structure and ground state.", "Another structure of this formula, a measured one (COD 9013617) in space group P2_1/c, lies 5 meV per atom below the crystal."]}, "run_times": {"this_property": ["r²SCAN+U finite-difference Γ-point phonons with their ground state (20 atoms, 75 k-points, spin-polarised): 11 min on 16 vCPUs (AMD EPYC).", "r²SCAN+U single point with Berry-phase polarisation, 31 runs (20 atoms, 150 k-points, spin-polarised): 19 to 35 s each on 16 vCPUs, summing to 16 min.", "HSE06 single point (20 atoms, 24 k-points, spin-polarised): 39 s on 16 vCPUs (AMD EPYC).", "HSE06 DFPT permittivity and Born charges with their ground state (20 atoms, 24 k-points, further k-points of its own for the field's response, spin-polarised): 5.0 min on 32 vCPUs (AMD EPYC).", "PBEsol+U single point (20 atoms, 48 k-points, spin-polarised): 19 s on 4 vCPUs (AMD EPYC).", "PBEsol+U single point (20 atoms, 196 k-points, spin-polarised): 18 s on 16 vCPUs (AMD EPYC).", "PBEsol+U relaxation (20 atoms, 48 k-points, spin-polarised, 7 steps): 21 s on 16 vCPUs (AMD EPYC).", "PBEsol+U single point with band energies, 2 runs (20 atoms, 196 k-points, spin-polarised): 12 s (bands at 10 k-points) and 38 s (bands at 90 k-points) on 16 vCPUs (AMD EPYC).", "PBEsol+U DFPT Γ-point phonons, permittivity and Born charges with their ground state (20 atoms, 75 k-points, further k-points of its own for the field's response, spin-polarised): 2.3 min on 16 vCPUs (AMD EPYC).", "Together these used 11 vCPU-hours."]}}